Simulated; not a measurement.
{"formula": "Sc5TiZn6", "space_group": "Cmmm", "property": "orbital make-up of the electronic states", "method": {"name": "r²SCAN, with Löwdin's projections of the states", "program": "our DFT code", "known_error": "In our tests on 61 crystals, our DFT code and VASP agreed within 0.05 eV on a centre and 1 point on a share nine times in ten, but another choice of orbitals often changes a share by 10 to 60% of itself, and typically moves a centre by 0.1 eV, or by 0.3 for an early metal's d and 0.7 for a metal's p."}, "notes": ["Our DFT code projects the states on free atoms' orbitals, made orthogonal by Löwdin's method, and our own script averages over energy, so counts and shares are approximate.", "A shell's centre is the mean energy of the middle 80% of its filled states, over all its element's atoms, and its marks are the means around their 10% and 90% points. Its count includes its share of the bonds, so a formally empty shell has one too.", "In our tests against measurement (in arXiv:1505.05245 and arXiv:2007.11150), r²SCAN put the d states of Zn and Cd 1.6 to 3.2 eV too high.", "Energies are from the Fermi level, and states are counted down to −17 eV. A shell may have gaps between its marks, so its centre is a mean and needn't be a level. Weight in a distant band can pull a mark far out, and the centre too.", "Densities of states are of both spins, and are converged to about 5%, except beside narrow peaks and in dips. Those at the Fermi level are averaged over about 0.1 eV, so beside a steep edge they take in its tail.", "The rest of the states lies in shells that aren't named, such as most elements' outer s, or in no orbital, as between the atoms. Most metals' empty p shells aren't projected on, so their neighbours' counts and shares take in part of that weight.", "The d shell of Sc is wide enough to take in part of the neighbours' states, so its weight in the filled states and at the Fermi level can be too high.", "The remaining notes are on the crystal's structure and ground state.", "r²SCAN can give a metal moments that are too large, or that the real one lacks, and can choose the wrong order."], "values": {"filled_shells": {"Sc 3d": {"electrons_per_atom": 2.2, "centre_eV": -1.58, "lower_mark_eV": -4.7, "upper_mark_eV": -0.2}, "Ti 3d": {"electrons_per_atom": 3.1, "centre_eV": -1.2, "lower_mark_eV": -3.7, "upper_mark_eV": -0.3}, "Zn 3d": {"electrons_per_atom": 9.9, "centre_eV": -7.24, "lower_mark_eV": -7.4, "upper_mark_eV": -7.1}}, "states_at_the_fermi_level_per_eV_per_atom": 0.65, "mean_states_per_eV_per_atom_in_ranges_from_the_fermi_level": {"−1.5 to 0 eV": 0.71, "−0.3 to 0 eV": 0.66, "0 to 0.3 eV": 0.64, "0 to 1.5 eV": 0.77}, "shares_at_the_fermi_level_percent": {"Sc 3d": 66, "Ti 3d": 11, "Zn 3d": 1, "the rest": 22}, "states_at_the_fermi_level_per_eV_per_atom_of_its_element": {"Sc 3d": 1.02, "Ti 3d": 0.88, "Zn 3d": 0.016}}, "structure": {"cell": {"a": 4.667, "b": 13.994, "c": 6.603}, "sites": [["Sc", "2a", 0, 0, 0], ["Sc", "4i", 0, 0.3307, 0], ["Sc", "4j", 0, 0.3376, 0.5], ["Ti", "2d", 0, 0, 0.5], ["Zn", "4l", 0, 0.5, 0.2478], ["Zn", "8n", 0, 0.1645, 0.2567]], "relaxed_in": "r²SCAN", "starting_structure": "a calculated one from the Alexandria database"}, "ground_state": {"method": "r²SCAN", "program": "our DFT code", "energy_above_hull_meV_per_atom": 15, "magnetic_order": "antiferromagnetic"}, "notes_on_the_results": {"notes": ["Within 1.5 eV of the Fermi level the density of states, per eV and atom and averaged over about 0.1 eV, is highest (1.30) at +1.45 eV. Within 1.5 eV of the Fermi level it is lowest (0.48) at +0.65 eV."]}, "run_times": {"this_property": ["Our DFT code, r²SCAN single point with density of states (24 atoms, 120 k-points, 800-point k-mesh for the density of states, spin-polarised): 3.1 min on 16 vCPUs (AMD EPYC)."]}}